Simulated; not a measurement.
{"formula": "MgBe2Se3", "space_group": "Cc", "property": "orbital make-up of the electronic states", "method": {"name": "r²SCAN, with Löwdin's projections of the states", "program": "our DFT code", "known_error": "In our tests on 61 crystals, our DFT code and VASP agreed within 0.05 eV on a centre and 1 point on a share nine times in ten, but another choice of orbitals often changes a share by 10 to 60% of itself, and typically moves a centre by 0.1 eV, or by 0.3 for an early metal's d and 0.7 for a metal's p."}, "notes": ["Our DFT code projects the states on free atoms' orbitals, made orthogonal by Löwdin's method, and our own script averages over energy, so counts and shares are approximate.", "A shell's centre is the mean energy of the middle 80% of its filled states, over all its element's atoms, and its marks are the means around their 10% and 90% points. Its count includes its share of the bonds, so a formally empty shell has one too.", "Energies are from the valence-band top, and states are counted down to −17 eV. A shell may have gaps between its marks, so its centre is a mean and needn't be a level. Weight in a distant band can pull a mark far out, and the centre too.", "The shares of the highest filled and the lowest empty state are means over any states that are degenerate with them. Those within 0.3 eV can differ, since a flatter band nearby can outweigh that state.", "These states are calculated without spin–orbit coupling, which would split Se 4p.", "The remaining notes are on the crystal's structure and ground state.", "The gap in r²SCAN is typically 20 to 30% too narrow, by our tests."], "caution": "Some of these results are doubtful; see the notes after them.", "structure": {"cell": {"a": 6.624, "b": 11.589, "c": 6.565, "beta": 108.44}, "sites": [["Mg", "4a", 0, 0.0877, 0], ["Be", "4a", 0.0024, 0.4167, 0.9946], ["Be", "4a", 0.4961, 0.2431, 0.9937], ["Se", "4a", 0.3549, 0.3986, 0.0964], ["Se", "4a", 0.3594, 0.2315, 0.6274], ["Se", "4a", 0.4054, 0.0803, 0.1305]], "relaxed_in": "r²SCAN", "starting_structure": "a calculated one from the Alexandria database"}, "values": {"filled_shells": {"Se 4p": {"electrons_per_atom": 4.7, "centre_eV": -2.22, "lower_mark_eV": -4.3, "upper_mark_eV": -0.6}}, "shares_within_0.3_eV_of_the_valence_band_top_percent": {"Se 4p": 94, "the rest": 6}, "shares_within_0.3_eV_of_the_conduction_band_bottom_percent": {"Se 4p": 2, "the rest": 98}, "shares_of_the_highest_filled_state_percent": {"Se 4p": 96, "the rest": 4}, "shares_of_the_lowest_empty_state_percent": {"Se 4p": 1, "the rest": 99}}, "ground_state": {"method": "r²SCAN", "program": "our DFT code", "energy_above_hull_meV_per_atom": 51, "magnetic_order": "none"}, "notes_on_the_results": {"notes": ["The rest of the states lies in shells that aren't named, such as most elements' outer s, or in no orbital, as between the atoms. At the conduction-band bottom it is so large that the named shells are a poor description. Most metals' empty p shells aren't projected on, so their neighbours' counts and shares take in part of that weight."]}, "run_times": {"this_property": ["Our DFT code, r²SCAN single point with density of states (12 atoms, 100 k-points, 900-point k-mesh for the density of states): 36 s on 16 vCPUs (AMD EPYC)."]}}